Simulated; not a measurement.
{"material": "amorphous SiO₂/largely crystalline HfO₂ with an oxide layer of 75% Zr and 25% Dy", "family": "dipole layers between amorphous silica and largely crystalline hafnia", "design": {"dopant": "Dy", "codopant": "Zr", "share": 75}, "added_cations_1e14_per_cm2": {"Dy": 1.81, "Zr": 5.44}, "method": "Learned potentials made this structure. NEP89 quenched the two films, and PET-MAD relaxed them, and then, with every mass set to 25 u, melted the middle of the stack at 5000 K, held it at 3200 K for 4.5 ps, cooled it to 1400 K in 9 ps and then to 100 K, and relaxed it. r²SCAN in our DFT code at 500 eV (PAW, Γ point, dipole correction) then relaxed it for up to 12 steps, towards 0.12 eV/Å. Atoms tagged 0 stayed where the potentials put them, and those tagged 2 moved as one body. The undoped stacks' and crystalline oxides' values were calculated beforehand in our DFT code, with the same PAW files. A threshold shift is the vacuum step of a blank, which is the same stack with a layer of HfO₂, less this stack's. The learned potential is poor for open 4f shells, so it melted Y in place of Dy, and only the DFT relaxation tells the two apart. There Dy is trivalent, with its 4f electrons held in the core, so their levels are left out of the gap.", "check_against_measurements": "This method missed its check: for six elements, differences between mean shifts were 0.32 V off, where 0.25 was allowed and predicting no change gives 0.44. That supports a large change's direction, and not its size. The other quantities are unchecked. Measured with Dy alone, in other stacks: about −0.25 V from a 1 nm cap, of which an unknown share reached the interface (Van Elshocht et al., Journal of Vacuum Science and Technology B 27, 209, 2009). No measured shift was compared for Zr.", "limits": "There is no silicon channel, gate metal or fixed charge, and the layer was put at the interface by hand. The potentials have no explicit long-range electrostatics. PET-MAD's energies favour large dipoles more than r²SCAN's do, so it probably exaggerates differences between layers. The slab's free faces can set its gap. The melt's height is fixed by an assumed volume for each oxide, which the added thickness mostly repeats.", "note": "This is one small glass. Its step scatters from glass to glass by 0.6 to 1.2 V, depending on the layer, so only the mean of many is a prediction. A state's shares are as our DFT code divides it among the atoms, and another division would give other shares.", "caution": "Some of these results are doubtful; see the notes after them.", "zero_of_the_shifts": "The blank only adds HfO₂ to HfO₂, which should shift nothing, yet its vacuum step lies 0.26 ± 0.05 V from that of the stack with no layer, for an unknown cause. So the zero of these shifts is unsure by about that much, and those from the blank were mostly more negative than the measured ones. This layer's mean shift is negative from the blank and positive from the stack with no layer, so the calculation doesn't show which way it moves a threshold.", "threshold_shift_of_all_cells_V": {"mean": -0.199, "standard_error": 0.063, "cells": 128, "mean_from_the_stack_with_no_layer": 0.065}, "r2SCAN": {"vacuum_step_hafnia_less_silica_eV": -1.727, "slab_gap_eV": 4.139, "highest_filled_state_shares": {"O": 0.96, "Si": 0.03, "Hf": 0.0, "Zr": 0.0, "Dy": 0.01}, "lowest_empty_state_shares": {"O": 0.29, "Si": 0.01, "Hf": 0.04, "Zr": 0.66, "Dy": 0.0}, "threshold_shift_V": 0.109, "largest_force_left_eV_per_angstrom": 0.091, "dopants": {"Dy": {"effective_coordination_number": 5.58, "oxygen_bond_angstrom": 2.239, "share_of_its_oxygens_on_Si": 0.55, "share_of_its_oxygens_on_Hf": 0.18}, "Zr": {"effective_coordination_number": 5.16, "oxygen_bond_angstrom": 2.074, "share_of_its_oxygens_on_Si": 0.4, "share_of_its_oxygens_on_Hf": 0.4}}, "Si_O_Si_bridges": 41, "oxygens_on_one_Si": 14, "O_O_bonds": 0}, "structure_from_the_learned_potentials": {"cell_angstrom": [10.5, 10.5, 29.0], "elements": "O O O O Si O Si O O O O O Si O O Si Si Si O Si Si O O O Si O Si O O Si O O O Si O O O O O Si Si O O Si O O O O O Si Si O O O O O O Si Si O Si O O O Si Si O O Si O O Si O O Hf Hf O O O O O O O O O Hf Hf O Hf O Hf Hf Hf Hf O O Hf O Hf O O O O O O O O Hf Hf O Hf Hf Hf O O O Hf O O O O O O Hf O Hf O O O O O O Hf Hf O O O Hf O O O O Hf Hf O O O O O O O O Zr O O O Zr O Zr Dy Zr O Dy O Zr O Zr", "tags": "10110000110111101011100100001110110111110001000101110100000011100101001011211212112221121211122221221211121222221122222121121111121221211112221211111111111111111111111", "positions_angstrom": [[4.15, 7.86, 10.45], [8.443, 6.073, 7.737], [8.214, 8.379, 11.584], [6.719, 10.33, 12.403], [9.724, 2.888, 8.218], [2.887, 0.908, 7.922], [4.263, 3.494, 6.89], [10.034, 6.24, 5.727], [0.335, 8.764, 10.251], [3.128, 1.96, 12.542], [4.219, 4.968, 6.224], [9.488, 6.495, 10.243], [3.475, 1.818, 9.137], [5.164, 5.441, 10.041], [1.716, 5.997, 13.24], [7.697, 0.242, 5.748], [1.847, 2.334, 11.612], [8.454, 5.959, 6.104], [8.952, 0.235, 11.162], [2.5, 5.152, 12.099], [6.294, 4.633, 10.883], [3.634, 6.554, 8.085], [2.22, 6.694, 5.921], [0.512, 1.479, 11.772], [1.938, 1.7, 6.836], [7.77, 4.581, 5.513], [6.352, 8.117, 6.007], [4.83, 7.526, 5.863], [7.598, 4.733, 9.909], [7.646, 9.86, 11.162], [8.798, 2.764, 12.077], [3.028, 2.708, 6.134], [8.894, 8.762, 8.789], [8.861, 5.444, 9.187], [8.655, 2.882, 7.031], [9.392, 1.999, 9.522], [4.69, 7.097, 18.04], [3.922, 4.816, 12.853], [2.227, 2.176, 10.074], [9.541, 1.737, 11.129], [7.491, 9.409, 8.391], [9.236, 10.458, 5.304], [0.541, 7.594, 7.822], [3.948, 8.438, 11.976], [6.641, 9.567, 5.275], [3.904, 3.24, 8.483], [10.012, 4.357, 8.853], [6.806, 9.836, 9.79], [6.643, 8.289, 7.59], [3.905, 6.418, 9.722], [9.728, 7.831, 11.095], [4.656, 1.181, 9.97], [7.672, 0.173, 7.382], [4.193, 9.991, 12.043], [0.144, 10.117, 7.589], [0.609, 8.67, 5.42], [5.844, 3.1, 6.719], [0.024, 8.908, 8.67], [0.727, 7.261, 6.221], [7.322, 1.73, 5.196], [1.279, 7.546, 13.305], [1.543, 3.879, 11.936], [2.667, 5.804, 10.614], [1.306, 0.767, 5.664], [0.179, 10.134, 5.959], [8.775, 0.802, 15.611], [0.671, 2.4, 7.637], [2.418, 8.318, 12.499], [3.73, 6.478, 6.488], [7.495, 7.1, 5.461], [6.604, 5.292, 12.378], [7.357, 3.101, 6.102], [2.261, 7.517, 17.562], [10.433, 5.382, 20.239], [7.456, 7.128, 23.376], [1.042, 3.695, 19.63], [1.601, 5.418, 16.365], [8.604, 1.879, 23.804], [6.823, 7.238, 14.908], [8.93, 3.63, 21.991], [7.265, 8.571, 19.092], [10.206, 8.967, 20.176], [3.354, 5.375, 23.802], [0.956, 3.626, 21.798], [0.917, 8.878, 23.757], [1.168, 0.143, 19.707], [9.099, 1.765, 18.344], [8.605, 8.877, 23.804], [6.093, 3.729, 19.456], [6.205, 3.631, 21.792], [0.385, 7.016, 16.394], [3.56, 8.879, 18.385], [1.12, 7.028, 19.734], [7.456, 3.629, 23.378], [3.36, 8.882, 23.801], [6.164, 8.88, 23.746], [4.796, 8.881, 22.271], [2.291, 1.961, 19.866], [10.048, 8.879, 22.282], [3.359, 1.879, 23.8], [8.841, 10.086, 14.548], [3.675, 3.629, 21.983], [5.173, 1.87, 19.97], [10.41, 0.058, 18.136], [2.282, 8.802, 19.895], [3.68, 7.129, 21.991], [8.828, 7.833, 16.54], [4.795, 1.881, 22.271], [7.459, 0.127, 23.378], [0.915, 1.88, 23.759], [10.047, 1.88, 22.283], [2.209, 3.627, 23.381], [6.268, 10.492, 19.637], [10.272, 1.861, 20.117], [8.928, 7.132, 21.986], [6.159, 5.38, 23.748], [2.209, 7.129, 23.382], [6.206, 7.127, 21.79], [0.958, 7.132, 21.797], [4.591, 3.875, 18.2], [3.679, 0.131, 21.984], [2.121, 3.319, 17.664], [5.187, 0.118, 17.904], [2.214, 0.128, 23.383], [2.302, 5.41, 19.296], [6.052, 7.018, 19.519], [7.326, 2.716, 18.297], [2.587, 0.118, 18.11], [5.851, 9.856, 15.066], [0.912, 5.383, 23.75], [8.141, 0.364, 19.493], [8.602, 5.381, 23.801], [4.793, 5.378, 22.273], [3.349, 5.492, 17.439], [6.163, 1.882, 23.745], [5.163, 5.384, 20.243], [10.298, 7.364, 18.315], [0.53, 3.652, 16.299], [7.071, 5.661, 18.337], [8.932, 0.129, 21.992], [0.958, 0.128, 21.802], [6.207, 0.128, 21.791], [9.062, 9.052, 18.363], [10.043, 5.382, 22.277], [4.207, 5.269, 15.565], [5.413, 2.024, 13.935], [9.875, 1.822, 16.246], [7.64, 1.856, 15.098], [10.112, 3.548, 18.215], [4.152, 1.96, 16.266], [4.936, 8.874, 20.057], [4.992, 7.695, 13.014], [5.41, 5.942, 13.993], [9.628, 5.32, 15.987], [8.045, 0.207, 16.967], [10.353, 7.631, 12.548], [7.772, 6.014, 16.38], [6.867, 4.749, 15.057], [7.208, 9.003, 14.023], [3.49, 3.175, 14.488], [4.976, 1.247, 11.936], [1.452, 2.959, 14.8], [7.268, 3.268, 13.39], [1.011, 8.005, 14.819], [5.896, 1.083, 15.925], [6.008, 3.101, 11.381], [3.612, 1.933, 18.284]]}, "structure_after_r2SCAN": {"cell_angstrom": [10.5, 10.5, 29.0], "elements": "O O O O Si O Si O O O O O Si O O Si Si Si O Si Si O O O Si O Si O O Si O O O Si O O O O O Si Si O O Si O O O O O Si Si O O O O O O Si Si O Si O O O Si Si O O Si O O Si O O Hf Hf O O O O O O O O O Hf Hf O Hf O Hf Hf Hf Hf O O Hf O Hf O O O O O O O O Hf Hf O Hf Hf Hf O O O Hf O O O O O O Hf O Hf O O O O O O Hf Hf O O O Hf O O O O Hf Hf O O O O O O O O Zr O O O Zr O Zr Dy Zr O Dy O Zr O Zr", "tags": "10110000110111101011100100001110110111110001000101110100000011100101001011211212112221121211122221221211121222221122222121121111121221211112221211111111111111111111111", "positions_angstrom": [[4.213, 7.838, 10.405], [8.443, 6.073, 7.737], [8.19, 8.386, 11.571], [6.695, 10.344, 12.36], [9.724, 2.888, 8.218], [2.887, 0.908, 7.922], [4.263, 3.494, 6.89], [10.034, 6.24, 5.727], [0.333, 8.769, 10.249], [3.144, 1.962, 12.487], [4.219, 4.968, 6.224], [9.474, 6.491, 10.259], [3.486, 1.813, 9.122], [5.131, 5.39, 9.994], [1.619, 5.958, 13.164], [7.697, 0.242, 5.748], [1.846, 2.308, 11.577], [8.454, 5.959, 6.104], [8.946, 0.231, 11.145], [2.45, 5.148, 12.029], [6.282, 4.611, 10.816], [3.634, 6.554, 8.085], [2.22, 6.694, 5.921], [0.536, 1.415, 11.736], [1.938, 1.7, 6.836], [7.77, 4.581, 5.513], [6.352, 8.117, 6.007], [4.83, 7.526, 5.863], [7.588, 4.726, 9.859], [7.636, 9.872, 11.14], [8.872, 2.785, 12.04], [3.028, 2.708, 6.134], [8.893, 8.762, 8.8], [8.865, 5.447, 9.18], [8.655, 2.882, 7.031], [9.399, 1.98, 9.504], [4.664, 7.055, 17.862], [3.885, 4.847, 12.766], [2.229, 2.145, 10.043], [9.568, 1.719, 11.105], [7.491, 9.409, 8.391], [9.236, 10.458, 5.304], [0.541, 7.594, 7.822], [4.001, 8.424, 11.917], [6.641, 9.567, 5.275], [3.904, 3.24, 8.483], [10.012, 4.357, 8.853], [6.791, 9.84, 9.776], [6.643, 8.289, 7.59], [3.9, 6.403, 9.698], [9.714, 7.846, 11.084], [4.678, 1.167, 9.926], [7.672, 0.173, 7.382], [4.157, 9.988, 11.986], [0.144, 10.117, 7.589], [0.609, 8.67, 5.42], [5.844, 3.1, 6.719], [0.024, 8.908, 8.67], [0.727, 7.261, 6.221], [7.322, 1.73, 5.196], [1.296, 7.536, 13.24], [1.523, 3.858, 11.839], [2.631, 5.833, 10.564], [1.306, 0.767, 5.664], [0.179, 10.134, 5.959], [8.803, 0.757, 15.412], [0.671, 2.4, 7.637], [2.479, 8.217, 12.421], [3.73, 6.478, 6.488], [7.495, 7.1, 5.461], [6.586, 5.288, 12.3], [7.357, 3.101, 6.102], [2.197, 7.465, 17.469], [10.421, 5.334, 20.034], [7.467, 7.082, 23.168], [1.025, 3.647, 19.424], [1.608, 5.378, 16.226], [8.615, 1.833, 23.596], [6.756, 7.207, 14.879], [8.941, 3.584, 21.783], [7.248, 8.53, 18.864], [10.217, 8.904, 19.959], [3.364, 5.329, 23.593], [0.967, 3.58, 21.59], [0.928, 8.832, 23.548], [1.162, 0.098, 19.504], [9.092, 1.711, 18.133], [8.616, 8.831, 23.596], [6.096, 3.691, 19.256], [6.215, 3.585, 21.583], [0.388, 6.972, 16.235], [3.543, 8.841, 18.22], [1.096, 6.992, 19.523], [7.467, 3.583, 23.169], [3.37, 8.836, 23.592], [6.174, 8.834, 23.537], [4.806, 8.835, 22.063], [2.281, 1.914, 19.689], [10.058, 8.833, 22.074], [3.369, 1.833, 23.592], [8.845, 10.042, 14.355], [3.686, 3.583, 21.775], [5.176, 1.834, 19.789], [10.411, -0.0, 17.931], [2.291, 8.764, 19.737], [3.691, 7.083, 21.783], [8.857, 7.828, 16.3], [4.806, 1.835, 22.062], [7.47, 0.081, 23.169], [0.925, 1.834, 23.551], [10.058, 1.834, 22.075], [2.22, 3.581, 23.173], [6.277, 10.452, 19.44], [10.258, 1.81, 19.907], [8.939, 7.086, 21.778], [6.17, 5.334, 23.54], [2.22, 7.083, 23.174], [6.217, 7.081, 21.581], [0.969, 7.086, 21.589], [4.576, 3.825, 18.036], [3.69, 0.086, 21.776], [2.098, 3.259, 17.491], [5.186, 0.108, 17.734], [2.224, 0.082, 23.174], [2.294, 5.35, 19.139], [6.047, 6.98, 19.324], [7.281, 2.623, 18.068], [2.581, 0.068, 17.931], [5.87, 9.863, 14.967], [0.922, 5.337, 23.541], [8.153, 0.3, 19.289], [8.612, 5.336, 23.592], [4.803, 5.332, 22.065], [3.343, 5.446, 17.308], [6.174, 1.836, 23.536], [5.161, 5.342, 20.038], [10.215, 7.248, 18.137], [0.52, 3.623, 16.111], [7.074, 5.604, 18.179], [8.942, 0.083, 21.783], [0.968, 0.082, 21.594], [6.217, 0.082, 21.583], [9.054, 8.998, 18.155], [10.054, 5.336, 22.068], [4.207, 5.223, 15.451], [5.433, 2.036, 13.844], [9.907, 1.764, 16.059], [7.67, 1.826, 14.939], [10.079, 3.505, 18.018], [4.149, 1.933, 16.124], [4.94, 8.836, 19.856], [5.088, 7.732, 12.946], [5.402, 5.92, 13.9], [9.637, 5.291, 15.783], [8.06, 0.169, 16.77], [10.348, 7.692, 12.539], [7.792, 5.981, 16.236], [6.869, 4.728, 14.942], [7.184, 8.939, 13.934], [3.497, 3.172, 14.393], [4.985, 1.225, 11.889], [1.445, 2.958, 14.611], [7.28, 3.261, 13.286], [1.12, 8.033, 14.753], [5.926, 1.09, 15.819], [6.032, 3.078, 11.319], [3.608, 1.884, 18.12]]}, "notes_on_the_results": {"known_limit": "Where our DFT code holds a lanthanide's 4f shell in the core, it uses pslibrary's PAW files with an added f projector. That projector was set by agreement with VASP, so a repeat in VASP isn't wholly independent. "}, "run_times": ["melt and quench of 2 cells with the learned potential PET-MAD, 64 runs (167 atoms): 2,020 to 5,222 s each on 4 vCPUs (AMD EPYC, Intel Xeon).", "r²SCAN relaxation in our DFT code, 128 runs (167 atoms): 122 to 805 s each on 16 vCPUs (AMD EPYC, Intel Xeon).", "HSE06 single point in our DFT code, 4 runs (167 atoms): 458 to 646 s each on 16 vCPUs (AMD EPYC)."]}